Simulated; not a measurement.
{"formula": "La3Pt3Bi4", "space_group": "I-43d", "property": "orbital make-up of the electronic states", "method": {"name": "r²SCAN+rVV10, with Löwdin's projections of the states", "program": "our DFT code", "known_error": "In our tests on 61 crystals, our DFT code and VASP agreed within 0.05 eV on a centre and 1 point on a share nine times in ten, but another choice of orbitals often changes a share by 10 to 60% of itself, and typically moves a centre by 0.1 eV, or by 0.3 for an early metal's d and 0.7 for a metal's p."}, "notes": ["Our DFT code projects the states on free atoms' orbitals, made orthogonal by Löwdin's method, and our own script averages over energy, so counts and shares are approximate.", "A shell's centre is the mean energy of the middle 80% of its filled states, over all its element's atoms, and its marks are the means around their 10% and 90% points. Its count includes its share of the bonds, so a formally empty shell has one too.", "Energies are from the Fermi level, and states are counted down to −12 eV, or −17 for La 5d, Bi 6s and Bi 6p. A shell may have gaps between its marks, so its centre is a mean and needn't be a level. Weight in a distant band can pull a mark far out, and the centre too.", "Densities of states are of both spins, and are converged to about 5%, except beside narrow peaks and in dips. Those at the Fermi level are averaged over about 0.1 eV, so beside a steep edge they take in its tail.", "The rest of the states lies in shells that aren't named, such as most elements' outer s, or in no orbital, as between the atoms. Most metals' empty p shells aren't projected on, so their neighbours' counts and shares take in part of that weight.", "The d shell of La is wide enough to take in part of the neighbours' states, so its weight in the filled states and at the Fermi level can be too high.", "The f shell of La is empty in the free atom, so its count is mixed in from other states, and its weight in the filled states and at the Fermi level depends much on the projection.", "These states are calculated without spin–orbit coupling, which would split Bi 6p and Pt 5d."], "values": {"filled_shells": {"La 5d": {"electrons_per_atom": 2.2, "centre_eV": -2.29, "lower_mark_eV": null, "upper_mark_eV": -0.2}, "La 4f": {"electrons_per_atom": 0.2, "centre_eV": -1.79, "lower_mark_eV": -4.2, "upper_mark_eV": -0.1}, "Pt 5d": {"electrons_per_atom": 9.0, "centre_eV": -3.09, "lower_mark_eV": -4.2, "upper_mark_eV": -1.5}, "Bi 6s": {"electrons_per_atom": 1.7, "centre_eV": -10.92, "lower_mark_eV": -11.5, "upper_mark_eV": -6.8}, "Bi 6p": {"electrons_per_atom": 3.4, "centre_eV": -2.56, "lower_mark_eV": -5.0, "upper_mark_eV": -0.3}}, "states_at_the_fermi_level_per_eV_per_atom": 0.76, "mean_states_per_eV_per_atom_in_ranges_from_the_fermi_level": {"−1.5 to 0 eV": 0.76, "−0.3 to 0 eV": 0.97, "0 to 0.3 eV": 0.57, "0 to 1.5 eV": 0.21}, "shares_at_the_fermi_level_percent": {"Bi 6p": 41, "La 5d": 29, "Pt 5d": 17, "La 4f": 4, "Bi 6s": 1, "the rest": 7}, "states_at_the_fermi_level_per_eV_per_atom_of_its_element": {"La 5d": 0.75, "La 4f": 0.11, "Pt 5d": 0.43, "Bi 6s": 0.02, "Bi 6p": 0.79}}, "structure": {"cell": {"a": 10.172}, "sites": [["La", "12a", 0.375, 0, 0.25], ["Pt", "12b", 0.875, 0, 0.25], ["Bi", "16c", 0.0845, 0.0845, 0.0845]], "relaxed_in": "r²SCAN+rVV10", "starting_structure": "a calculated one from the Materials Project"}, "ground_state": {"method": "r²SCAN+rVV10", "program": "our DFT code", "energy_above_hull_meV_per_atom": 9, "magnetic_order": "none"}, "notes_on_the_results": {"notes": ["Part of La 5d lies far down, among the s bands, which pull its lower mark down to −7.4 eV, so that isn't given as a value.", "Within 1.5 eV of the Fermi level the density of states, per eV and atom and averaged over about 0.1 eV, is highest (1.08) at −0.40 eV. It stays above half of that from −1.03 to +0.08 eV. Unaveraged, it is under 0.002, as in a gap or a very light band, from about +0.43 to +1.33 eV."]}, "run_times": {"this_property": ["Our DFT code, r²SCAN+rVV10 single point with density of states (20 atoms, 5×5×5 k-mesh, 9×9×9 k-mesh for the density of states): 65 s on 16 vCPUs (AMD EPYC)."]}}